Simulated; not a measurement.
{"series": "insertion in a surface bond, as the site's atoms change (reaction: GeH₂(g) + Cl* → GeH₂Cl*; crystal: Si; face: (001)-2×1; cover of the other sites: Cl)", "what_changes": "the site's atoms", "about": "These values are gathered from the members' own records, and the series may have further members that aren't given here. A pair of members is compared in the methods that have both. The methods disagree on it if two put it in opposite orders, each by more than any stated margin, and it's otherwise too close to tell if one is within that margin. Signs are counted likewise. A percentage is null where the mean size is within the margin. Agreement between methods doesn't show that they're right.", "quantities": [{"quantity": "the barrier from the lowest earlier minimum on the surface to the saddle, in eV", "methods_and_checks": ["Plane-wave PAW DFT on slabs in the DFT code, with no zero-point terms. A learned potential proposed the structures, r²SCAN+rVV10 converged them, and any other method is a single point on those. This sort of step hasn't been checked against measurements. Where 17 of our saddles' energies from the gas were set against experiments, mostly for small molecules on silicon and metals, r²SCAN+rVV10 was off by 0.38 eV on average (70% of their mean size), and too low in 16. On the same structures the error was 0.30 eV (55%) in rev-vdW-DF2, 0.28 eV (51%) in RPBE. RPBE has no dispersion term, so can put a state that dispersion binds, as it does a large adsorbed molecule, far too high. The methods' agreement is therefore also counted without it. A value “on a cluster” is a hybrid's on the slab, corrected to the named method on a cluster that is cut from it, and so isn't independent of that hybrid's."], "members": [{"member": "at a surface Ge atom next to Ge", "note": "Its own record lists a doubt.", "r²SCAN+rVV10": 0.04, "CCSD(T) on a cluster": 0.11, "HSE06-D3(BJ)": 0.07, "rev-vdW-DF2": 0.02, "RPBE": 0.04, "ωB97M-V": 0.11}, {"member": "at a surface Ge atom next to Si", "note": "Its own record lists a doubt.", "r²SCAN+rVV10": 0.07, "CCSD(T) on a cluster": 0.17, "HSE06-D3(BJ)": 0.12, "rev-vdW-DF2": 0.08, "RPBE": 0.04, "ωB97M-V": 0.18}, {"member": "at a surface Si atom", "r²SCAN+rVV10": 0.03, "CCSD(T) on a cluster": 0.12, "HSE06-D3(BJ)": 0.09, "rev-vdW-DF2": 0.05, "RPBE": 0.02, "ωB97M-V": 0.13}], "agreement": {"margin": 0.03, "all methods but CCSD(T) on a cluster and RPBE": {"on_each_member's_sign": {"agree": 1, "disagree": 0, "too_close_to_tell": 2}, "on_each_pair's_order": {"agree": 0, "disagree": 0, "too_close_to_tell": 3}}, "all methods": {"on_each_member's_sign": {"agree": 1, "disagree": 0, "too_close_to_tell": 2}, "on_each_pair's_order": {"agree": 0, "disagree": 0, "too_close_to_tell": 3}}, "HSE06-D3(BJ) against r²SCAN+rVV10": {"on_each_member's_sign": {"agree": 2, "disagree": 0, "too_close_to_tell": 1}, "on_each_pair's_order": {"agree": 0, "disagree": 0, "too_close_to_tell": 3}, "mean_difference": 0.0467, "mean_absolute_difference_as_percent_of_the_mean_size": 100.0, "mean_absolute_difference_in_changes_between_members_as_percent_of_their_mean_size": null}, "rev-vdW-DF2 against r²SCAN+rVV10": {"on_each_member's_sign": {"agree": 1, "disagree": 0, "too_close_to_tell": 2}, "on_each_pair's_order": {"agree": 0, "disagree": 0, "too_close_to_tell": 3}, "mean_difference": 0.00333, "mean_absolute_difference_as_percent_of_the_mean_size": 35.7, "mean_absolute_difference_in_changes_between_members_as_percent_of_their_mean_size": null}, "ωB97M-V against r²SCAN+rVV10": {"on_each_member's_sign": {"agree": 2, "disagree": 0, "too_close_to_tell": 1}, "on_each_pair's_order": {"agree": 1, "disagree": 0, "too_close_to_tell": 2}, "mean_difference": 0.0933, "mean_absolute_difference_as_percent_of_the_mean_size": 200.0, "mean_absolute_difference_in_changes_between_members_as_percent_of_their_mean_size": null}, "CCSD(T) on a cluster against r²SCAN+rVV10": {"on_each_member's_sign": {"agree": 2, "disagree": 0, "too_close_to_tell": 1}, "on_each_pair's_order": {"agree": 1, "disagree": 0, "too_close_to_tell": 2}, "mean_difference": 0.0867, "mean_absolute_difference_as_percent_of_the_mean_size": 185.7, "mean_absolute_difference_in_changes_between_members_as_percent_of_their_mean_size": null}, "RPBE against r²SCAN+rVV10": {"on_each_member's_sign": {"agree": 2, "disagree": 0, "too_close_to_tell": 1}, "on_each_pair's_order": {"agree": 0, "disagree": 0, "too_close_to_tell": 3}, "mean_difference": -0.0133, "mean_absolute_difference_as_percent_of_the_mean_size": 28.6, "mean_absolute_difference_in_changes_between_members_as_percent_of_their_mean_size": null}}}, {"quantity": "the largest rise on the whole way from the reactants to the products, any desorption included, in eV", "methods_and_checks": ["Plane-wave PAW DFT on slabs in the DFT code, with no zero-point terms. A learned potential proposed the structures, r²SCAN+rVV10 converged them, and any other method is a single point on those. This sort of step hasn't been checked against measurements. Where 17 of our saddles' energies from the gas were set against experiments, mostly for small molecules on silicon and metals, r²SCAN+rVV10 was off by 0.38 eV on average (70% of their mean size), and too low in 16. On the same structures the error was 0.30 eV (55%) in rev-vdW-DF2, 0.28 eV (51%) in RPBE. RPBE has no dispersion term, so can put a state that dispersion binds, as it does a large adsorbed molecule, far too high. The methods' agreement is therefore also counted without it. A value “on a cluster” is a hybrid's on the slab, corrected to the named method on a cluster that is cut from it, and so isn't independent of that hybrid's."], "members": [{"member": "at a surface Ge atom next to Ge", "note": "Its own record lists a doubt.", "r²SCAN+rVV10": 0.04, "CCSD(T) on a cluster": 0.11, "HSE06-D3(BJ)": 0.07, "rev-vdW-DF2": 0.02, "RPBE": 0.23, "ωB97M-V": 0.11}, {"member": "at a surface Ge atom next to Si", "note": "Its own record lists a doubt.", "r²SCAN+rVV10": 0.07, "CCSD(T) on a cluster": 0.17, "HSE06-D3(BJ)": 0.12, "rev-vdW-DF2": 0.08, "RPBE": 0.21, "ωB97M-V": 0.18}, {"member": "at a surface Si atom", "r²SCAN+rVV10": 0.03, "CCSD(T) on a cluster": 0.12, "HSE06-D3(BJ)": 0.09, "rev-vdW-DF2": 0.05, "RPBE": 0.32, "ωB97M-V": 0.13}], "agreement": {"margin": 0.03, "all methods but CCSD(T) on a cluster and RPBE": {"on_each_member's_sign": {"agree": 1, "disagree": 0, "too_close_to_tell": 2}, "on_each_pair's_order": {"agree": 0, "disagree": 0, "too_close_to_tell": 3}}, "all methods": {"on_each_member's_sign": {"agree": 1, "disagree": 0, "too_close_to_tell": 2}, "on_each_pair's_order": {"agree": 0, "disagree": 1, "too_close_to_tell": 2}}, "HSE06-D3(BJ) against r²SCAN+rVV10": {"on_each_member's_sign": {"agree": 2, "disagree": 0, "too_close_to_tell": 1}, "on_each_pair's_order": {"agree": 0, "disagree": 0, "too_close_to_tell": 3}, "mean_difference": 0.0467, "mean_absolute_difference_as_percent_of_the_mean_size": 100.0, "mean_absolute_difference_in_changes_between_members_as_percent_of_their_mean_size": null}, "rev-vdW-DF2 against r²SCAN+rVV10": {"on_each_member's_sign": {"agree": 1, "disagree": 0, "too_close_to_tell": 2}, "on_each_pair's_order": {"agree": 0, "disagree": 0, "too_close_to_tell": 3}, "mean_difference": 0.00333, "mean_absolute_difference_as_percent_of_the_mean_size": 35.7, "mean_absolute_difference_in_changes_between_members_as_percent_of_their_mean_size": null}, "ωB97M-V against r²SCAN+rVV10": {"on_each_member's_sign": {"agree": 2, "disagree": 0, "too_close_to_tell": 1}, "on_each_pair's_order": {"agree": 1, "disagree": 0, "too_close_to_tell": 2}, "mean_difference": 0.0933, "mean_absolute_difference_as_percent_of_the_mean_size": 200.0, "mean_absolute_difference_in_changes_between_members_as_percent_of_their_mean_size": null}, "CCSD(T) on a cluster against r²SCAN+rVV10": {"on_each_member's_sign": {"agree": 2, "disagree": 0, "too_close_to_tell": 1}, "on_each_pair's_order": {"agree": 1, "disagree": 0, "too_close_to_tell": 2}, "mean_difference": 0.0867, "mean_absolute_difference_as_percent_of_the_mean_size": 185.7, "mean_absolute_difference_in_changes_between_members_as_percent_of_their_mean_size": null}, "RPBE against r²SCAN+rVV10": {"on_each_member's_sign": {"agree": 2, "disagree": 0, "too_close_to_tell": 1}, "on_each_pair's_order": {"agree": 0, "disagree": 1, "too_close_to_tell": 2}, "mean_difference": 0.207, "mean_absolute_difference_as_percent_of_the_mean_size": 442.9, "mean_absolute_difference_in_changes_between_members_as_percent_of_their_mean_size": null}}}, {"quantity": "the saddle's energy from the gas, in eV", "methods_and_checks": ["Plane-wave PAW DFT on slabs in the DFT code, with no zero-point terms. A learned potential proposed the structures, r²SCAN+rVV10 converged them, and any other method is a single point on those. This sort of step hasn't been checked against measurements. Where 17 of our saddles' energies from the gas were set against experiments, mostly for small molecules on silicon and metals, r²SCAN+rVV10 was off by 0.38 eV on average (70% of their mean size), and too low in 16. On the same structures the error was 0.30 eV (55%) in rev-vdW-DF2, 0.28 eV (51%) in RPBE. RPBE has no dispersion term, so can put a state that dispersion binds, as it does a large adsorbed molecule, far too high. The methods' agreement is therefore also counted without it. A value “on a cluster” is a hybrid's on the slab, corrected to the named method on a cluster that is cut from it, and so isn't independent of that hybrid's."], "members": [{"member": "at a surface Ge atom next to Ge", "note": "Its own record lists a doubt.", "r²SCAN+rVV10": -0.55, "CCSD(T) on a cluster": -0.33, "HSE06-D3(BJ)": -0.57, "rev-vdW-DF2": -0.49, "RPBE": 0.23, "ωB97M-V": -0.36}, {"member": "at a surface Ge atom next to Si", "note": "Its own record lists a doubt.", "r²SCAN+rVV10": -0.53, "CCSD(T) on a cluster": -0.28, "HSE06-D3(BJ)": -0.53, "rev-vdW-DF2": -0.46, "RPBE": 0.21, "ωB97M-V": -0.3}, {"member": "at a surface Si atom", "r²SCAN+rVV10": -0.44, "CCSD(T) on a cluster": -0.23, "HSE06-D3(BJ)": -0.46, "rev-vdW-DF2": -0.36, "RPBE": 0.32, "ωB97M-V": -0.25}], "agreement": {"margin": 0.03, "all methods but CCSD(T) on a cluster and RPBE": {"on_each_member's_sign": {"agree": 3, "disagree": 0}, "on_each_pair's_order": {"agree": 2, "disagree": 0, "too_close_to_tell": 1}}, "all methods": {"on_each_member's_sign": {"agree": 0, "disagree": 3}, "on_each_pair's_order": {"agree": 2, "disagree": 0, "too_close_to_tell": 1}}, "HSE06-D3(BJ) against r²SCAN+rVV10": {"on_each_member's_sign": {"agree": 3, "disagree": 0}, "on_each_pair's_order": {"agree": 2, "disagree": 0, "too_close_to_tell": 1}, "mean_difference": -0.0133, "mean_absolute_difference_as_percent_of_the_mean_size": 2.6, "mean_absolute_difference_in_changes_between_members_as_percent_of_their_mean_size": 18.2}, "rev-vdW-DF2 against r²SCAN+rVV10": {"on_each_member's_sign": {"agree": 3, "disagree": 0}, "on_each_pair's_order": {"agree": 2, "disagree": 0, "too_close_to_tell": 1}, "mean_difference": 0.07, "mean_absolute_difference_as_percent_of_the_mean_size": 13.8, "mean_absolute_difference_in_changes_between_members_as_percent_of_their_mean_size": 18.2}, "ωB97M-V against r²SCAN+rVV10": {"on_each_member's_sign": {"agree": 3, "disagree": 0}, "on_each_pair's_order": {"agree": 2, "disagree": 0, "too_close_to_tell": 1}, "mean_difference": 0.203, "mean_absolute_difference_as_percent_of_the_mean_size": 40.1, "mean_absolute_difference_in_changes_between_members_as_percent_of_their_mean_size": 36.4}, "CCSD(T) on a cluster against r²SCAN+rVV10": {"on_each_member's_sign": {"agree": 3, "disagree": 0}, "on_each_pair's_order": {"agree": 2, "disagree": 0, "too_close_to_tell": 1}, "mean_difference": 0.227, "mean_absolute_difference_as_percent_of_the_mean_size": 44.7, "mean_absolute_difference_in_changes_between_members_as_percent_of_their_mean_size": 36.4}, "RPBE against r²SCAN+rVV10": {"on_each_member's_sign": {"agree": 0, "disagree": 3}, "on_each_pair's_order": {"agree": 2, "disagree": 0, "too_close_to_tell": 1}, "mean_difference": 0.76, "mean_absolute_difference_as_percent_of_the_mean_size": 150.0, "mean_absolute_difference_in_changes_between_members_as_percent_of_their_mean_size": 36.4}}}, {"quantity": "the adsorption energy, in eV", "methods_and_checks": ["Plane-wave PAW DFT on slabs in the DFT code, with no zero-point terms. A learned potential proposed the structures, r²SCAN+rVV10 converged them, and any other method is a single point on those. This sort of step hasn't been checked against measurements. Where 17 of our saddles' energies from the gas were set against experiments, mostly for small molecules on silicon and metals, r²SCAN+rVV10 was off by 0.38 eV on average (70% of their mean size), and too low in 16. On the same structures the error was 0.30 eV (55%) in rev-vdW-DF2, 0.28 eV (51%) in RPBE. RPBE has no dispersion term, so can put a state that dispersion binds, as it does a large adsorbed molecule, far too high. The methods' agreement is therefore also counted without it. A value “on a cluster” is a hybrid's on the slab, corrected to the named method on a cluster that is cut from it, and so isn't independent of that hybrid's."], "members": [{"member": "at a surface Ge atom next to Ge", "note": "Its own record lists a doubt.", "r²SCAN+rVV10": -0.59, "CCSD(T) on a cluster": -0.44, "HSE06-D3(BJ)": -0.63, "rev-vdW-DF2": -0.51, "RPBE": 0.19, "ωB97M-V": -0.47}, {"member": "at a surface Ge atom next to Si", "note": "Its own record lists a doubt.", "r²SCAN+rVV10": -0.6, "CCSD(T) on a cluster": -0.45, "HSE06-D3(BJ)": -0.65, "rev-vdW-DF2": -0.53, "RPBE": 0.17, "ωB97M-V": -0.48}, {"member": "at a surface Si atom", "r²SCAN+rVV10": -0.47, "CCSD(T) on a cluster": -0.35, "HSE06-D3(BJ)": -0.55, "rev-vdW-DF2": -0.41, "RPBE": 0.3, "ωB97M-V": -0.38}], "agreement": {"margin": 0.03, "all methods but CCSD(T) on a cluster and RPBE": {"on_each_member's_sign": {"agree": 3, "disagree": 0}, "on_each_pair's_order": {"agree": 2, "disagree": 0, "too_close_to_tell": 1}}, "all methods": {"on_each_member's_sign": {"agree": 0, "disagree": 3}, "on_each_pair's_order": {"agree": 2, "disagree": 0, "too_close_to_tell": 1}}, "HSE06-D3(BJ) against r²SCAN+rVV10": {"on_each_member's_sign": {"agree": 3, "disagree": 0}, "on_each_pair's_order": {"agree": 2, "disagree": 0, "too_close_to_tell": 1}, "mean_difference": -0.0567, "mean_absolute_difference_as_percent_of_the_mean_size": 10.2, "mean_absolute_difference_in_changes_between_members_as_percent_of_their_mean_size": 30.8}, "rev-vdW-DF2 against r²SCAN+rVV10": {"on_each_member's_sign": {"agree": 3, "disagree": 0}, "on_each_pair's_order": {"agree": 2, "disagree": 0, "too_close_to_tell": 1}, "mean_difference": 0.07, "mean_absolute_difference_as_percent_of_the_mean_size": 12.7, "mean_absolute_difference_in_changes_between_members_as_percent_of_their_mean_size": 15.4}, "ωB97M-V against r²SCAN+rVV10": {"on_each_member's_sign": {"agree": 3, "disagree": 0}, "on_each_pair's_order": {"agree": 2, "disagree": 0, "too_close_to_tell": 1}, "mean_difference": 0.11, "mean_absolute_difference_as_percent_of_the_mean_size": 19.9, "mean_absolute_difference_in_changes_between_members_as_percent_of_their_mean_size": 23.1}, "CCSD(T) on a cluster against r²SCAN+rVV10": {"on_each_member's_sign": {"agree": 3, "disagree": 0}, "on_each_pair's_order": {"agree": 2, "disagree": 0, "too_close_to_tell": 1}, "mean_difference": 0.14, "mean_absolute_difference_as_percent_of_the_mean_size": 25.3, "mean_absolute_difference_in_changes_between_members_as_percent_of_their_mean_size": 23.1}, "RPBE against r²SCAN+rVV10": {"on_each_member's_sign": {"agree": 0, "disagree": 3}, "on_each_pair's_order": {"agree": 2, "disagree": 0, "too_close_to_tell": 1}, "mean_difference": 0.773, "mean_absolute_difference_as_percent_of_the_mean_size": 139.8, "mean_absolute_difference_in_changes_between_members_as_percent_of_their_mean_size": 7.7}}}, {"quantity": "the reaction energy, in eV", "methods_and_checks": ["Plane-wave PAW DFT on slabs in the DFT code, with no zero-point terms. A learned potential proposed the structures, r²SCAN+rVV10 converged them, and any other method is a single point on those. This sort of step hasn't been checked against measurements. Where 17 of our saddles' energies from the gas were set against experiments, mostly for small molecules on silicon and metals, r²SCAN+rVV10 was off by 0.38 eV on average (70% of their mean size), and too low in 16. On the same structures the error was 0.30 eV (55%) in rev-vdW-DF2, 0.28 eV (51%) in RPBE. RPBE has no dispersion term, so can put a state that dispersion binds, as it does a large adsorbed molecule, far too high. The methods' agreement is therefore also counted without it. A value “on a cluster” is a hybrid's on the slab, corrected to the named method on a cluster that is cut from it, and so isn't independent of that hybrid's."], "members": [{"member": "at a surface Ge atom next to Ge", "note": "Its own record lists a doubt.", "r²SCAN+rVV10": -2.35, "CCSD(T) on a cluster": -2.23, "HSE06-D3(BJ)": -2.36, "rev-vdW-DF2": -2.04, "RPBE": -1.6, "ωB97M-V": -2.13}, {"member": "at a surface Ge atom next to Si", "note": "Its own record lists a doubt.", "r²SCAN+rVV10": -2.24, "CCSD(T) on a cluster": -2.17, "HSE06-D3(BJ)": -2.26, "rev-vdW-DF2": -1.92, "RPBE": -1.23, "ωB97M-V": -2.08}, {"member": "at a surface Si atom", "r²SCAN+rVV10": -1.88, "CCSD(T) on a cluster": -1.79, "HSE06-D3(BJ)": -1.92, "rev-vdW-DF2": -1.59, "RPBE": -0.84, "ωB97M-V": -1.71}], "agreement": {"margin": 0.03, "all methods but CCSD(T) on a cluster and RPBE": {"on_each_member's_sign": {"agree": 3, "disagree": 0}, "on_each_pair's_order": {"agree": 3, "disagree": 0}}, "all methods": {"on_each_member's_sign": {"agree": 3, "disagree": 0}, "on_each_pair's_order": {"agree": 3, "disagree": 0}}, "HSE06-D3(BJ) against r²SCAN+rVV10": {"on_each_member's_sign": {"agree": 3, "disagree": 0}, "on_each_pair's_order": {"agree": 3, "disagree": 0}, "mean_difference": -0.0233, "mean_absolute_difference_as_percent_of_the_mean_size": 1.1, "mean_absolute_difference_in_changes_between_members_as_percent_of_their_mean_size": 6.4}, "rev-vdW-DF2 against r²SCAN+rVV10": {"on_each_member's_sign": {"agree": 3, "disagree": 0}, "on_each_pair's_order": {"agree": 3, "disagree": 0}, "mean_difference": 0.307, "mean_absolute_difference_as_percent_of_the_mean_size": 14.2, "mean_absolute_difference_in_changes_between_members_as_percent_of_their_mean_size": 6.4}, "ωB97M-V against r²SCAN+rVV10": {"on_each_member's_sign": {"agree": 3, "disagree": 0}, "on_each_pair's_order": {"agree": 3, "disagree": 0}, "mean_difference": 0.183, "mean_absolute_difference_as_percent_of_the_mean_size": 8.5, "mean_absolute_difference_in_changes_between_members_as_percent_of_their_mean_size": 12.8}, "CCSD(T) on a cluster against r²SCAN+rVV10": {"on_each_member's_sign": {"agree": 3, "disagree": 0}, "on_each_pair's_order": {"agree": 3, "disagree": 0}, "mean_difference": 0.0933, "mean_absolute_difference_as_percent_of_the_mean_size": 4.3, "mean_absolute_difference_in_changes_between_members_as_percent_of_their_mean_size": 10.6}, "RPBE against r²SCAN+rVV10": {"on_each_member's_sign": {"agree": 3, "disagree": 0}, "on_each_pair's_order": {"agree": 3, "disagree": 0}, "mean_difference": 0.933, "mean_absolute_difference_as_percent_of_the_mean_size": 43.3, "mean_absolute_difference_in_changes_between_members_as_percent_of_their_mean_size": 61.7}}}]}